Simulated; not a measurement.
{"formula": "Al4TiO8", "space_group": "C2/m", "property": "surface energy and band edges", "of": {"face": "(7 1 -1)", "termination": "AlO2 (out of Al4TiO8), with Al3TiO6 (out of Al4TiO8) at 1.39 Å and Al4TiO8 at 2.76 Å beneath it as cut"}, "method": {"name": "r²SCAN on a slab, with HSE06 for the band edges that are marked so", "program": "dft", "known_error": "In our tests on ten faces, ionisation energies were on average 0.4 eV off in HSE06 and 0.8 in r²SCAN, and up to 1.1 and 1.7 too low (MgO), and seven faces' affinities 0.3 and 0.4 eV off on average, and up to 0.9 and 1.2; the surface energy is untested."}, "notes": ["The cut parts groups that share a corner in the crystal, and leaves the bridging O on only one of them. Such a face may bond again in a way that wasn't found, and lie much lower.", "The band edges are the crystal's own, and leave out the face's states in the gap.", "The cut isn't flat, but goes round some atoms.", "The cut breaks 12.3 Al–O (1.75 to 2.00 Å) and 4.1 Ti–O (1.93 to 1.97 Å) bonds per nm², for the two new faces together.", "The slab is bare and stoichiometric. A learned potential (PET-OMat) chose its cut and starting positions, from which r²SCAN relaxed it, with its middle held. A reconstruction may have been missed.", "The remaining notes are on the crystal's structure and ground state.", "The gap in r²SCAN is typically 20 to 30% too narrow, by our tests."], "structure": {"cell": {"a": 11.724, "b": 2.935, "c": 9.248, "beta": 123.82}, "sites": [["Al", "4i", 0.238, 0, 0.6323], ["Al", "4i", 0.4631, 0, 0.2892], ["Ti", "2a", 0, 0, 0], ["O", "4i", 0.1047, 0, 0.6846], ["O", "4i", 0.1702, 0, 0.2259], ["O", "4i", 0.3564, 0, 0.5435], ["O", "4i", 0.439, 0, 0.0834]], "relaxed_in": "r²SCAN", "starting_structure": "a calculated one, made by putting other elements into a structure from the Materials Project or the Crystallography Open Database and relaxing it with the learned potential PET-OMat", "slab": {"atoms": 156, "thickness_A": 16.2, "surface_cell": {"a": 9.7, "b": 10.65, "gamma": 70.9}}}, "values": {"surface_energy_J_per_m2": 1.86, "ionisation_energy_eV": 7.75, "electron_affinity_eV": 4.84, "ionisation_energy_hse06_eV": 8.57, "electron_affinity_hse06_eV": 4.39, "gap_at_face_eV": 1.81, "filled_surface_states_above_valence_top_eV": 1.1, "tensile_surface_stress_averaged_over_directions_N_per_m": -0.2, "outer_atoms_move_out_from_slab_middle_A": {"O": -0.13, "Al": -0.52}}, "ground_state": {"method": "r²SCAN", "program": "dft", "energy_above_hull_meV_per_atom": 21, "magnetic_order": "none"}, "notes_on_the_results": {"notes": ["Relaxing forms new Al–O bonds of 1.96 Å in place of severed ones.", "Another cut of this face gives 1.79 J/m²."]}, "run_times": {"this_property": ["The learned potential PET-OMat, first guess at the structure, which DFT may not use (13 atoms): 16 s on 4 vCPUs (Intel Xeon).", "The learned potential PET-OMat, screening and relaxations of candidate slabs, 3 runs (at most 128 atoms): from 70 s (1 face) to 6.3 min (14 faces) on 16 vCPUs (Intel Xeon), summing to 9.1 min.", "r²SCAN relaxation in a fixed cell, 8 runs (cell with vacuum): from 10 s (26 atoms, 18 k-points, 5 steps) to 1.9 min (156 atoms, 4 k-points, 7 steps) on 16 vCPUs (AMD EPYC), summing to 5.8 min.", "r²SCAN single point, 7 runs: from 9 s (13 atoms, 105 k-points) to 25 s (26 atoms, 28 k-points, cell with vacuum) on 4 vCPUs (AMD EPYC), summing to 1.8 min.", "r²SCAN single point, 8 runs (cell with vacuum): from 12 s (39 atoms, 21 k-points) to 65 s (156 atoms, 6 k-points) on 16 vCPUs (AMD EPYC), summing to 4.3 min.", "r²SCAN single point with band energies, 4 runs (cell with vacuum): from 16 s (39 atoms, 28 k-points, bands at 44 k-points) to 2.2 min (156 atoms, 6 k-points, bands at 14 k-points) on 16 vCPUs (AMD EPYC), summing to 4.8 min.", "r²SCAN single point with band energies, 2 runs (13 atoms, bands at 1 k-point): 6 s (54 k-points) and 10 s (108 k-points) on 4 vCPUs (AMD EPYC).", "HSE06 single point with band energies (13 atoms, 108 k-points, bands at 3 k-points): 19 s on 16 vCPUs (AMD EPYC).", "HSE06 single point, 2 runs (26 atoms, 10 k-points, cell with vacuum): 82 s to 1.7 min each on 16 vCPUs (AMD EPYC).", "HSE06 single point, 2 runs (104 atoms, 4 k-points, cell with vacuum): 26 to 37 min each on 32 vCPUs (AMD EPYC).", "Together these used 41 vCPU-hours.", "These runs were for 4 cuts of its faces together."]}}